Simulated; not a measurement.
{"material": "amorphous SiO₂/largely crystalline HfO₂ with an oxide layer of 75% W and 25% Yb", "family": "dipole layers between amorphous silica and largely crystalline hafnia", "design": {"dopant": "W", "codopant": "Yb", "share": 25}, "added_cations_1e14_per_cm2": {"W": 5.44, "Yb": 1.81}, "method": "Learned potentials made this structure. NEP89 quenched the two films, and PET-MAD relaxed them, and then, with every mass set to 25 u, melted the middle of the stack at 5000 K, held it at 3200 K for 4.5 ps, cooled it to 1400 K in 9 ps and then to 100 K, and relaxed it. r²SCAN in VASP at 420 eV (PAW, Γ point, dipole correction) then relaxed it for up to 12 steps, towards 0.12 eV/Å. Atoms tagged 0 stayed where the potentials put them, and those tagged 2 moved as one body. A threshold shift is the vacuum step of a blank, which is the same stack with a layer of HfO₂, less this stack's. The learned potential is poor for open 4f shells, so it melted Lu in place of Yb, and only the DFT relaxation tells the two apart. There Yb is trivalent, with its 4f electrons held in the core, so their levels are left out of the gap. Our DFT code has no PAW file of Eu, Gd or Yb with 4f in the core, so VASP calculated these cells. The undoped ones are our DFT code's.", "check_against_measurements": "This method missed its check: for six elements, differences between mean shifts were 0.32 V off, where 0.25 was allowed and predicting no change gives 0.44. That supports a large change's direction, and not its size. The other quantities are unchecked. No measured shift was compared for W. No measured shift was compared for Yb.", "limits": "There is no silicon channel, gate metal or fixed charge, and the layer was put at the interface by hand. The potentials have no explicit long-range electrostatics. PET-MAD's energies favour large dipoles more than r²SCAN's do, so it probably exaggerates differences between layers. The slab's free faces can set its gap. The melt's height is fixed by an assumed volume for each oxide, which the added thickness mostly repeats.", "note": "This is one small glass. Its step scatters from glass to glass by 0.6 to 1.2 V, depending on the layer, so only the mean of many is a prediction. A state's shares are of its weight inside VASP's PAW spheres, and another division would give other shares.", "zero_of_the_shifts": "The blank only adds HfO₂ to HfO₂, which should shift nothing, yet its vacuum step lies 0.26 ± 0.05 V from that of the stack with no layer, for an unknown cause. So the zero of these shifts is unsure by about that much, and those from the blank were mostly more negative than the measured ones. This layer's mean shift is negative from the blank and positive from the stack with no layer, so the calculation doesn't show which way it moves a threshold.", "threshold_shift_of_all_cells_V": {"mean": -0.183, "standard_error": 0.09, "cells": 126, "mean_from_the_stack_with_no_layer": 0.083}, "r2SCAN": {"vacuum_step_hafnia_less_silica_eV": -2.488, "slab_gap_eV": 2.582, "highest_filled_state_shares": {"O": 0.97, "Si": 0.01, "Hf": 0.0, "W": 0.0, "Yb": 0.02}, "lowest_empty_state_shares": {"O": 0.2, "Si": 0.0, "Hf": 0.05, "W": 0.75, "Yb": 0.0}, "threshold_shift_V": 1.198, "largest_force_left_eV_per_angstrom": 0.174, "dopants": {"W": {"effective_coordination_number": 4.57, "oxygen_bond_angstrom": 1.846, "share_of_its_oxygens_on_Si": 0.16, "share_of_its_oxygens_on_Hf": 0.44}, "Yb": {"effective_coordination_number": 4.11, "oxygen_bond_angstrom": 2.153, "share_of_its_oxygens_on_Si": 0.4, "share_of_its_oxygens_on_Hf": 0.3}}, "Si_O_Si_bridges": 44, "oxygens_on_one_Si": 8, "O_O_bonds": 0}, "structure_from_the_learned_potentials": {"cell_angstrom": [10.5, 10.5, 30.0], "elements": "O O O Si O Si Si Si Si O O O Si O O Si O O Si O Si O O Si O Si O Si O Si O O O O O Si O O Si O Si O O O O O O Si O O O O O O O Si O Si Si Si Si O Si O O O O O Si O O O O Hf O Hf Hf O O O O O O O O O Hf Hf O O O Hf O Hf O O O O Hf O Hf O O O Hf O Hf Hf O O O O Hf Hf Hf O Hf Hf O Hf O O O Hf Hf Hf O O O Hf O Hf O O O O O O O O Hf O O O O O O W O O O O Yb O O O O O O O W Yb O O O O W W O O W O W", "tags": "10100111100101111100001100001000111111010101001000010001111010110101010022122122122221112121112222212211211121221221111211112212122111212111122211111111111111111111111111111", "positions_angstrom": [[2.716, 5.377, 10.188], [8.64, 5.703, 7.416], [2.213, 9.775, 9.033], [5.654, 4.928, 6.607], [6.681, 10.021, 8.716], [5.351, 0.357, 8.502], [0.048, 3.798, 11.6], [3.307, 5.741, 11.666], [1.564, 4.809, 9.164], [6.353, 4.644, 8.053], [8.553, 8.902, 7.298], [0.775, 2.446, 12.061], [1.719, 0.686, 8.397], [8.562, 0.478, 12.331], [8.103, 6.108, 11.694], [9.434, 10.017, 11.332], [4.775, 0.74, 9.978], [0.484, 10.384, 11.495], [2.967, 1.622, 5.828], [2.766, 3.223, 5.517], [8.082, 9.222, 8.795], [2.188, 3.916, 7.886], [8.026, 7.758, 9.516], [1.379, 1.203, 11.246], [8.873, 7.211, 5.269], [7.969, 4.474, 8.263], [9.904, 9.843, 5.257], [2.728, 4.519, 6.471], [0.396, 6.788, 14.896], [0.227, 0.651, 5.798], [0.451, 7.987, 6.639], [4.494, 1.259, 5.335], [4.377, 8.227, 9.724], [9.026, 10.153, 9.759], [8.067, 4.385, 9.831], [3.437, 8.813, 8.557], [1.371, 1.595, 9.664], [6.564, 8.292, 11.501], [8.563, 2.838, 5.875], [2.849, 0.966, 11.762], [8.208, 5.837, 5.846], [7.879, 1.914, 14.56], [2.876, 1.287, 7.422], [5.194, 1.458, 12.61], [8.455, 3.114, 7.489], [5.592, 3.574, 5.741], [0.51, 5.117, 12.398], [9.53, 8.482, 6.085], [0.432, 0.506, 7.414], [6.58, 5.996, 5.798], [1.726, 0.815, 5.136], [2.344, 6.792, 12.575], [4.114, 5.325, 6.732], [0.811, 6.047, 8.425], [7.326, 1.817, 5.46], [7.972, 7.588, 11.14], [4.408, 9.454, 11.992], [4.393, 0.545, 11.586], [4.983, 8.157, 11.223], [1.43, 6.865, 7.173], [8.591, 0.557, 13.94], [1.761, 5.754, 6.022], [7.774, 4.532, 11.433], [0.423, 4.066, 10.031], [8.563, 4.352, 5.19], [4.652, 6.632, 11.647], [5.712, 1.647, 7.574], [4.418, 9.771, 7.695], [5.797, 2.002, 6.003], [9.167, 8.481, 11.788], [2.737, 7.598, 7.803], [9.898, 2.016, 5.494], [8.198, 3.042, 23.05], [9.672, 10.041, 24.435], [4.274, 1.044, 20.805], [9.674, 3.041, 24.435], [1.835, 8.291, 23.332], [6.865, 8.315, 21.203], [0.468, 4.789, 24.803], [2.948, 6.541, 23.047], [4.354, 3.068, 19.209], [5.669, 6.543, 22.854], [8.527, 1.292, 24.864], [3.276, 4.791, 24.862], [8.196, 6.544, 23.051], [6.703, 2.483, 18.003], [5.615, 3.162, 20.819], [2.806, 8.104, 19.417], [0.467, 8.292, 24.806], [0.903, 4.01, 14.548], [5.668, 10.041, 22.854], [5.571, 9.982, 20.796], [4.096, 6.49, 19.189], [8.06, 8.218, 19.263], [0.421, 3.04, 22.847], [5.716, 1.29, 24.81], [2.95, 3.041, 23.047], [8.527, 8.293, 24.864], [4.422, 3.04, 24.437], [6.898, 6.661, 19.232], [7.085, 1.292, 23.339], [3.274, 1.292, 24.861], [4.109, 9.298, 18.19], [1.554, 8.348, 21.122], [7.086, 4.792, 23.337], [1.445, 1.228, 21.24], [5.576, 6.514, 20.664], [0.221, 9.986, 20.628], [0.419, 10.04, 22.848], [1.725, 10.1, 19.237], [0.419, 6.542, 22.849], [8.528, 4.794, 24.863], [4.614, 2.786, 17.118], [7.083, 8.292, 23.34], [1.837, 4.789, 23.332], [1.644, 3.078, 19.401], [2.943, 4.806, 19.56], [2.744, 1.387, 19.623], [9.615, 4.783, 20.495], [4.419, 10.04, 24.438], [9.522, 8.188, 20.76], [0.993, 2.343, 16.735], [1.595, 4.788, 21.278], [0.129, 6.453, 20.743], [1.836, 1.291, 23.331], [9.672, 6.542, 24.435], [6.816, 9.973, 19.192], [5.716, 4.79, 24.808], [9.751, 7.058, 18.393], [4.419, 6.54, 24.438], [5.671, 3.04, 22.853], [8.067, 1.059, 19.079], [6.793, 4.713, 21.182], [6.862, 1.434, 20.977], [3.274, 8.291, 24.86], [4.319, 8.431, 20.761], [0.467, 1.292, 24.803], [4.303, 4.781, 21.044], [4.969, 8.811, 15.639], [9.533, 1.584, 20.341], [0.193, 3.178, 20.806], [2.947, 10.041, 23.048], [8.196, 10.042, 23.051], [5.715, 8.291, 24.813], [1.928, 7.841, 17.403], [8.653, 4.048, 16.335], [3.358, 2.931, 15.417], [3.964, 10.15, 16.612], [0.806, 5.249, 16.921], [10.026, 0.448, 14.596], [5.991, 3.436, 15.676], [3.388, 1.223, 17.702], [5.038, 3.329, 13.427], [3.421, 4.444, 12.605], [7.48, 8.444, 17.136], [5.216, 0.884, 16.156], [10.134, 8.651, 16.346], [3.164, 4.28, 17.474], [8.734, 1.331, 17.11], [7.612, 9.814, 14.505], [1.828, 3.773, 16.116], [0.196, 0.239, 16.483], [2.774, 5.531, 15.072], [1.609, 6.401, 19.413], [2.363, 10.177, 15.879], [7.018, 7.004, 14.791], [1.482, 5.786, 13.877], [6.8, 8.524, 15.514], [8.999, 3.615, 11.981], [9.413, 9.991, 18.963], [7.646, 2.701, 16.243], [6.423, 4.11, 12.126], [0.382, 7.128, 16.951]]}, "structure_after_r2SCAN": {"cell_angstrom": [10.5, 10.5, 30.0], "elements": "O O O Si O Si Si Si Si O O O Si O O Si O O Si O Si O O Si O Si O Si O Si O O O O O Si O O Si O Si O O O O O O Si O O O O O O O Si O Si Si Si Si O Si O O O O O Si O O O O Hf O Hf Hf O O O O O O O O O Hf Hf O O O Hf O Hf O O O O Hf O Hf O O O Hf O Hf Hf O O O O Hf Hf Hf O Hf Hf O Hf O O O Hf Hf Hf O O O Hf O Hf O O O O O O O O Hf O O O O O O W O O O O Yb O O O O O O O W Yb O O O O W W O O W O W", "tags": "10100111100101111100001100001000111111010101001000010001111010110101010022122122122221112121112222212211211121221221111211112212122111212111122211111111111111111111111111111", "positions_angstrom": [[2.734, 5.36, 10.141], [8.64, 5.703, 7.416], [2.236, 9.778, 9.027], [5.654, 4.928, 6.607], [6.681, 10.021, 8.716], [5.352, 0.353, 8.482], [0.022, 3.747, 11.569], [3.363, 5.735, 11.581], [1.555, 4.796, 9.143], [6.353, 4.644, 8.053], [8.553, 8.902, 7.298], [0.717, 2.378, 12.03], [1.719, 0.686, 8.397], [8.69, 0.446, 12.297], [8.084, 6.098, 11.691], [9.52, 9.96, 11.283], [4.759, 0.724, 9.956], [0.578, 10.3, 11.439], [2.967, 1.622, 5.828], [2.766, 3.223, 5.517], [8.082, 9.222, 8.795], [2.188, 3.916, 7.886], [7.999, 7.757, 9.517], [1.409, 1.169, 11.234], [8.873, 7.211, 5.269], [7.969, 4.474, 8.263], [9.904, 9.843, 5.257], [2.728, 4.519, 6.471], [0.502, 6.552, 14.842], [0.227, 0.651, 5.798], [0.451, 7.987, 6.639], [4.494, 1.259, 5.335], [4.412, 8.232, 9.695], [9.069, 10.128, 9.734], [8.055, 4.369, 9.833], [3.452, 8.813, 8.534], [1.395, 1.595, 9.667], [6.587, 8.312, 11.528], [8.563, 2.838, 5.875], [2.882, 1.008, 11.784], [8.208, 5.837, 5.846], [8.093, 1.797, 14.545], [2.876, 1.287, 7.422], [5.256, 1.431, 12.56], [8.455, 3.114, 7.489], [5.592, 3.574, 5.741], [0.545, 5.048, 12.375], [9.53, 8.482, 6.085], [0.432, 0.506, 7.414], [6.58, 5.996, 5.798], [1.726, 0.815, 5.136], [2.407, 6.767, 12.524], [4.114, 5.325, 6.732], [0.811, 6.047, 8.425], [7.326, 1.817, 5.46], [7.979, 7.577, 11.134], [4.4, 9.44, 11.971], [4.407, 0.53, 11.558], [5.014, 8.162, 11.192], [1.43, 6.865, 7.173], [8.772, 0.44, 13.9], [1.761, 5.754, 6.022], [7.757, 4.525, 11.427], [0.418, 4.049, 10.017], [8.563, 4.352, 5.19], [4.708, 6.614, 11.586], [5.712, 1.647, 7.574], [4.43, 9.767, 7.663], [5.797, 2.002, 6.003], [9.209, 8.44, 11.758], [2.737, 7.598, 7.803], [9.898, 2.016, 5.494], [8.338, 2.79, 22.866], [9.812, 9.79, 24.25], [4.42, 0.747, 20.628], [9.814, 2.79, 24.251], [1.975, 8.039, 23.147], [7.017, 8.069, 21.047], [0.608, 4.538, 24.618], [3.088, 6.289, 22.863], [4.473, 2.787, 19.107], [5.809, 6.291, 22.669], [8.667, 1.041, 24.679], [3.416, 4.54, 24.677], [8.336, 6.293, 22.867], [6.875, 2.265, 17.985], [5.799, 2.918, 20.644], [2.975, 7.853, 19.257], [0.607, 8.04, 24.621], [1.149, 3.793, 14.405], [5.808, 9.79, 22.67], [5.715, 9.72, 20.628], [4.247, 6.236, 19.056], [8.216, 7.982, 19.134], [0.561, 2.789, 22.663], [5.856, 1.039, 24.626], [3.09, 2.79, 22.862], [8.667, 8.042, 24.679], [4.562, 2.788, 24.253], [7.048, 6.436, 19.077], [7.225, 1.041, 23.154], [3.414, 1.04, 24.676], [4.279, 9.048, 18.053], [1.71, 8.107, 20.953], [7.226, 4.541, 23.153], [1.598, 0.983, 21.076], [5.728, 6.271, 20.493], [0.382, 9.734, 20.469], [0.559, 9.788, 22.664], [1.868, 9.867, 19.076], [0.559, 6.29, 22.664], [8.668, 4.542, 24.678], [4.774, 2.54, 17.026], [7.223, 8.041, 23.156], [1.977, 4.538, 23.147], [1.796, 2.833, 19.251], [3.101, 4.558, 19.422], [2.895, 1.147, 19.473], [9.784, 4.543, 20.326], [4.559, 9.789, 24.254], [9.682, 7.944, 20.624], [1.184, 2.131, 16.613], [1.747, 4.534, 21.114], [0.28, 6.213, 20.56], [1.976, 1.04, 23.147], [9.812, 6.29, 24.25], [6.981, 9.732, 19.053], [5.856, 4.539, 24.623], [9.901, 6.81, 18.317], [4.559, 6.288, 24.253], [5.811, 2.789, 22.669], [8.221, 0.814, 18.975], [6.951, 4.471, 21.02], [7.006, 1.16, 20.866], [3.414, 8.04, 24.675], [4.48, 8.17, 20.598], [0.607, 1.041, 24.618], [4.481, 4.521, 20.886], [5.162, 8.575, 15.488], [9.685, 1.352, 20.217], [0.347, 2.94, 20.635], [3.087, 9.79, 22.863], [8.336, 9.791, 22.866], [5.855, 8.04, 24.628], [2.098, 7.61, 17.281], [8.836, 3.937, 16.322], [3.578, 2.75, 15.312], [4.143, 9.913, 16.464], [0.972, 5.012, 16.838], [10.208, 0.272, 14.543], [6.17, 3.28, 15.687], [3.54, 0.975, 17.57], [5.034, 3.272, 13.417], [3.403, 4.452, 12.566], [7.664, 8.212, 17.017], [5.41, 0.679, 16.066], [10.297, 8.458, 16.279], [3.358, 4.048, 17.382], [8.934, 1.172, 17.063], [7.796, 9.694, 14.458], [2.005, 3.594, 16.015], [0.377, 0.045, 16.419], [2.93, 5.392, 15.042], [1.782, 6.156, 19.27], [2.529, 9.951, 15.74], [7.304, 6.823, 14.603], [1.657, 5.624, 13.78], [7.01, 8.318, 15.376], [8.98, 3.613, 11.99], [9.565, 9.754, 18.849], [7.837, 2.564, 16.223], [6.397, 4.108, 12.121], [0.527, 6.909, 16.846]]}, "run_times": ["melt and quench of 2 cells with the learned potential PET-MAD, 64 runs (173 atoms): 2,274 to 6,916 s each on 4 vCPUs (AMD EPYC, Intel Xeon).", "r²SCAN relaxation in VASP, 128 runs (173 atoms): 1,358 to 14,206 s each on 16 vCPUs (AMD EPYC, Intel Xeon).", "HSE06 single point in VASP, 4 runs (173 atoms): 2,264 to 3,886 s each on 16 vCPUs (AMD EPYC, Intel Xeon)."]}